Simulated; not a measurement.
{"formula": "NaTl2TmF6", "space_group": "C2/m", "property": "relaxed structure and formation energy", "method": {"name": "r²SCAN", "program": "our DFT code", "known_error": "On compounds of trivalent lanthanides with 4f in the core in our tests, it missed measured volumes by 1.5% and five formation enthalpies by 0.1 eV per atom on average. Its competing phases and elements may have used any of our builds. Put on one zero, their energies agreed within 0.13 meV per atom in nine of ten, but about one magnetic run in fifty ended in another state."}, "notes": ["A learned potential took the relaxation's first steps, and DFT finished it. No distortion of lower symmetry was looked for, except any that an order of spins or orbitals brings, so the crystal may be unstable against one.", "The values with spin–orbit coupling rest on a further run, with no atom moved. All the others leave it out. In our tests on six compounds, our DFT code and VASP differed by 0.01 eV per atom on average in the coupling's effect on the formation energy.", "The hull is built from a list of measured and predicted phases of these elements, in the same method. Most of those were relaxed by a learned potential and then loosely by DFT, which in a few left the potential's cell as it was.", "A label such as F1 counts that element's sites, in the structure's order.", "Our list of phases has no other structure of this formula, so none was compared.", "Tm is calculated as trivalent, with its 4f electrons held in the core, so their moment and levels are left out. Its PAW file is pslibrary's, regenerated with an added f projector that was set by agreement with VASP.", "Holding 4f in the core leaves false steps in formation energy from one lanthanide to the next. The energy above the hull mostly cancels these steps. A frozen 4f shell overstates the lanthanides' contraction. In our r²SCAN tests against measured cells, insulators' volumes were typically 2% too large with Pr or Nd and 1 to 2% too small with Dy to Tm, against 0.5% too large with Y, La or Lu. Tm's empty 4f level may really lie below the conduction band, and narrow the gap.", "The gap in r²SCAN is usually too narrow, unless a real 4f level lies inside it.", "With spin–orbit coupling a gap in r²SCAN is usually too narrow, so it needn't be nearer the real one than the gap without.", "Its values with spin–orbit coupling are our DFT code's without it, plus the changes that VASP finds in r²SCAN, since our DFT code can't add it with our PAW files that hold 4f electrons in the core."], "values": {"formation_energy_eV_per_atom": -3.169, "energy_above_hull_meV_per_atom": 20, "band_gap_eV": 4.83, "gap_is_direct": false, "least_direct_gap_eV": 4.84, "density_g_per_cm3": 7.11, "volume_Å3_per_atom": 16.69, "magnetic_order_without_4f_moments": "none", "formation_energy_with_spin_orbit_eV_per_atom": -3.134, "band_gap_with_spin_orbit_eV": 4.64, "least_direct_gap_with_spin_orbit_eV": 4.65, "dimensions_of_bonding": 3, "is_polar": false, "nearest_neighbours_Å": {"Tm–F": 2.13, "Na–F": 2.27, "Tl–F": 2.84}, "neighbours": {"Na": "6 F at 2.27 Å [NaF₆ octahedron]", "Tl": "12 F at 2.84 to 3.37 Å [TlF₁₂ cuboctahedron]", "Tm": "6 F at 2.13 Å [TmF₆ octahedron]", "F1": "1 Tm at 2.13 Å, 1 Na at 2.27 Å and 4 Tl (1 at 2.84, 2 at 3.10 and 1 at 3.37 Å)", "F2": "1 Tm at 2.13 Å, 1 Na at 2.27 Å and 4 Tl at 2.91 to 3.28 Å"}, "shortest_distances_of_other_pairs_Å": {"Na–Tl": 3.77, "Tl–Tm": 3.77}, "lowest_mixture_of_other_formulas": [{"formula": "NaTmF4", "space_group": "Pc", "share_of_atoms": 0.6, "formation_energy_eV_per_atom": -4.061, "structure_is_by_analogy": true}, {"formula": "TlF", "space_group": "Pbcm", "share_of_atoms": 0.4, "formation_energy_eV_per_atom": -1.882, "structure_is_from": "the Materials Project"}], "energy_above_that_mixture_meV_per_atom": 20}, "structure": {"cell": {"a": 10.698, "b": 6.167, "c": 6.212, "beta": 125.47}, "sites": [["Na", "2a", 0, 0, 0], ["Tl", "4i", 0.2498, 0, 0.7454], ["Tm", "2d", 0, 0.5, 0.5], ["F", "4i", 0.2584, 0, 0.2114], ["F", "8j", 0.026, 0.2571, 0.2857]], "relaxed_in": "r²SCAN", "before_relaxation": {"source": "a calculated one from the Alexandria database", "space_group": "P2_1/c", "cell": {"a": 6.317, "b": 6.295, "c": 10.914, "beta": 125.36}, "sites": [["Na", "2a", 0, 0, 0], ["Tl", "4e", 0.2539, 0.0095, 0.7504], ["Tm", "2d", 0.5, 0, 0.5], ["F", "4e", 0.2104, 0.0049, 0.2611], ["F", "4e", 0.2701, 0.7215, 0.0268], ["F", "4e", 0.3076, 0.241, 0.0267]]}}, "notes_on_the_results": {"notes": ["The crystal's relaxation began in space group P2_1/c with 20 atoms in the primitive cell, and ended within 0.03 Å of the higher symmetry of space group C2/m.", "Through its 6 F, Na shares faces with 8 Tl, and corners with 6 Tm. Through its 12 F, Tl shares faces with 4 Na, 6 Tl and 4 Tm, and corners with 12 Tl. Through its 6 F, Tm shares faces with 8 Tl, and corners with 6 Na.", "The formation energy is relative to bcc Na, hcp Tl, hcp Tm (taken without spin, though weak 5d moments would lower that metal by about 25 meV per atom in r²SCAN with 4f frozen) and F₂ molecules.", "No moments survive from a start with parallel spins.", "The band gap is indirect, from the zone-boundary point k = (0.5, 0.5, −0.5) to the zone-boundary point k = (1, 0, 0). The least direct gap lies at the zone-boundary point k = (1, 0, 0). Here k is in the reciprocal axes of the conventional cell.", "In VASP's r²SCAN, the gap with spin–orbit coupling is 4.64 eV, against 4.83 eV without it. Its band edges weren't searched for again with spin–orbit coupling, so its gap with that may be too wide."]}, "run_times": {"relaxation_and_ground_state": ["The learned potential PET-OMat, first guess at the structure, which DFT may not use (20 atoms): 8 s on 4 vCPUs (AMD EPYC).", "Our DFT code, r²SCAN single point, 3 runs: from 17 s (10 atoms, 6×6×6 k-mesh) to 38 s (20 atoms, 36 k-points, spin-polarised) on 4 vCPUs (Intel Xeon), summing to 73 s.", "Our DFT code, r²SCAN relaxation, 3 runs (20 atoms): from 11 s (36 k-points, 4 steps) to 24 s (120 k-points, 2 steps) on 16 vCPUs (Intel Xeon), summing to 57 s.", "Our DFT code, r²SCAN relaxation (10 atoms, 60 k-points, 2 steps): 13 s on 4 vCPUs (Intel Xeon).", "Our DFT code, r²SCAN single point with band energies, 2 runs (10 atoms, 60 k-points): 13 s (bands at 27 k-points) and 25 s (bands at 116 k-points) on 4 vCPUs (Intel Xeon)."]}}